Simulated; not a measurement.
{"formula": "Mg2HgCdS4", "space_group": "I-42m", "property": "point defect", "of": {"defect": "Fe on Mg's site"}, "method": {"name": "HSE06 supercell at one k-point, with the atoms held where r²SCAN left them after a search in PBEsol, and corrected for its size", "program": "VASP 6.6.1, with our DFT code for the band gap and the permittivities, and pydefect 0.10.1 for the correction", "known_error": "Twelve levels of V to Ni in five semiconductors, none an oxide or halide, lay 0.2 eV too near the valence band on average and up to 0.75."}, "notes": ["Charges from +4 to −2 were calculated, in a supercell of 48 atoms whose images lie 10.8 Å apart. There, at one mean-value k-point, away from Γ, VASP relaxed 33 defect structures with PBEsol, and then, with r²SCAN, the best at each charge that the defect held. A relaxation stops, often at its first step in the second functional, once it is predicted to gain under 4 meV more in the first or 8 meV in the second, and that gain is counted. One that runs out of steps may have up to 50 meV left. The size correction (after Kumagai and Oba) uses a static permittivity of 8.8 to 9.6 by axis.", "Where Fe has a partly filled d or f shell, its levels are less sure, since its structures and spins come from semilocal functionals, and a hybrid too can misplace such a shell.", "An electron that might trap itself beside it wasn't sought. Only the nearest neighbours are listed, so longer bonds may be left out.", "The remaining notes are on the crystal's structure and ground state.", "The gap in r²SCAN is typically 20 to 30% too narrow, by our tests."], "caution": "Some of these results are doubtful; see the notes after them.", "structure": {"cell": {"a": 5.799, "c": 11.475}, "sites": [["Mg", "4d", 0, 0.5, 0.25], ["Hg", "2a", 0, 0, 0], ["Cd", "2b", 0, 0, 0.5], ["S", "8i", 0.2479, 0.2479, 0.3673]], "relaxed_in": "r²SCAN", "starting_structure": "a calculated one from the Alexandria database"}, "values": {"host_band_gap_eV": 2.58, "stable_charges": [1, 0], "transition_levels": [{"charges": "+1/0", "above_valence_band_eV": 0.97, "below_conduction_band_eV": 1.62}]}, "ground_state": {"method": "r²SCAN", "program": "our DFT code", "energy_above_hull_meV_per_atom": 27, "magnetic_order": "none"}, "notes_on_the_results": {"notes": ["VASP then ran HSE06 on four of the defect's structures and on the perfect cell, with the atoms held. Those are the states that were stable in r²SCAN or might become so, with any other spin that lay lowest in PBEsol but that neither of the two could hold, and the hybrid hasn't tested any other charge. The valence-band top is the perfect cell's highest level, moved by r²SCAN's step from its k-point to the true top, and the gap of 2.6 eV is HSE06's by our DFT code. These values leave out spin–orbit coupling, which hardly changes the ground state's gap.", "As the Fermi level rises through the gap, the defect's charge goes from +1 to 0. (+1/0) lies 0.97 eV above the valence-band top and 1.62 eV below the conduction-band bottom. No negative state was found to be stable in the gap.", "Counting from the valence-band top, the study from r²SCAN's energies, in the same gap, has (+1/0) at 1.44 eV.", "At a charge of 0, with four unpaired electrons and 96% of the atoms' spin on one Fe, it has 4 S at 2.35 Å, where Mg had 4 S at 2.45 Å. At a charge of +1, with five unpaired electrons and 87% of the atoms' spin on one Fe, it has 4 S at 2.31 Å, where Mg had 4 S at 2.45 Å.", "In HSE06 some of the charge is in a band at a charge of −2, so that state is left out.", "HSE06 often makes so wide a gap too narrow, by a few tenths of an eV or, in the widest, by over 2 eV, so levels may lie further from one edge or both than is given, and one just inside the true gap may be missed."]}, "run_times": {"this_property": ["Our DFT code, r²SCAN single point (8 atoms, 75 k-points): 7 s on 4 vCPUs (AMD EPYC).", "Our DFT code, HSE06 single point with band energies (8 atoms, 75 k-points, bands at 1 k-point): 42 s on 16 vCPUs (AMD EPYC).", "Our DFT code, r²SCAN single point with band energies (8 atoms, 5×5×5 k-mesh, bands at 4 k-points): 7 s on 4 vCPUs (AMD EPYC).", "Our DFT code, r²SCAN DFPT Γ-point phonons, permittivity and Born charges with their ground state (8 atoms, 75 k-points, further k-points of its own for the field's response): 22 s on 16 vCPUs (AMD EPYC).", "pydefect, finite-size charge corrections, 40 runs: 2 to 4 s each on 4 vCPUs (AMD EPYC), summing to 1.9 min.", "Its runs, timed or not, include those on the perfect crystal, and the semilocal search for the defect's structures."]}}